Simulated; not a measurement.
{"formula": "AgBS2O8", "space_group": "P4/ncc", "property": "band gap", "method": {"name": "HSE06, without phonons or spin–orbit coupling, but for the values that name the coupling", "program": "dft", "known_error": "In our tests on crystals other than halides to which it gave 4 to 6 eV, HSE06 missed 14 measured band gaps by 0.4 eV on average, nearly always too narrow, and 28 edges of absorption by as much, either way."}, "notes": ["HSE06's band edges were sought on its k-mesh, at points where the ground state's bands lie at or near their edges, and where its own levels pointed to a narrower gap. So a place that symmetry doesn't fix is usually taken from those bands, and is only rough.", "The change that spin–orbit coupling makes to the gap is from HSE06 made self-consistent with it.", "Coordinates of k are in the reciprocal axes of the conventional cell."], "structure": {"origin_choice": 2, "cell": {"a": 8.68, "c": 7.298}, "sites": [["Ag", "4c", 0.25, 0.25, 0.0749], ["B", "4b", 0.75, 0.25, 0], ["S", "8f", 0.0875, 0.9125, 0.25], ["O", "16g", 0.0616, 0.115, 0.8277], ["O", "16g", 0.1122, 0.7176, 0.8908]], "relaxed_in": "r²SCAN", "starting_structure": "a calculated one from the Open Quantum Materials Database"}, "values": {"band_gap_eV": 5.78, "gap_type": "indirect, but nearly direct", "valence_top_at": "near k = (0.5, 0.5, 0.34)", "conduction_bottom_at": "Γ", "least_direct_gap_eV": 5.8, "least_direct_gap_at": "Γ", "band_gap_with_spin_orbit_eV": 5.63, "valence_top_with_spin_orbit_at": "near k = (0, 0, 0.29)", "least_direct_gap_with_spin_orbit_eV": 5.65}, "ground_state": {"method": "r²SCAN", "program": "dft", "energy_above_hull_meV_per_atom": 0, "band_gap_eV": 4.23, "magnetic_order": "none"}, "run_times": {"this_property": ["HSE06 single point with band energies (48 atoms, 3×3×3 k-mesh, bands at 8 k-points): 39 s on 32 vCPUs (AMD EPYC).", "HSE06 single point with band energies (48 atoms, 8 k-points, bands at 5 k-points): 29 s on 16 vCPUs (AMD EPYC).", "r²SCAN+SOC single point with band energies (48 atoms, 3×3×3 k-mesh, with a search for the band edges over many further k-points): 24 s on 16 vCPUs (AMD EPYC).", "HSE06+SOC single point with band energies (48 atoms, 8 k-points, bands at 2 k-points): 2.5 min on 32 vCPUs (AMD EPYC).", "Together these used 1.9 vCPU-hours."]}}